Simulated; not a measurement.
{"property": "binding energies and charge levels of a defect pair", "host": "rock-salt MgO", "formula": "MgO", "space_group": "Fm-3m", "defect": "Li on a site of Mg next to a vacancy of O", "symbol": "Li_Mg–v_O", "method": "The defects' values and the gaps are calculated by DFT, and not measured. The main ones are the hybrid HSE06's, with PBE0's and r²SCAN's beside them where those were obtained. The program is the DFT code, a plane-wave PAW code, at 420 eV, with one mean-value k-point in each supercell. In every functional the cell is held at r²SCAN's lattice, and the host's sites and the distances between them are r²SCAN's. At each charge r²SCAN relaxed many starts in the small cell (sites, bonds made or broken, spins and random moves), and the best of those in the main cell. HSE06 then relaxed the best few at the charges that might be stable, with further starts where a carrier might settle on one atom. PBE0, whose gap is wider, relaxed HSE06's lowest states again. Charged cells have Kumagai and Oba's correction (Phys. Rev. B 89, 195205), by our own code, with the static permittivity. Band edges are the perfect crystal's in the same functional, a hybrid's from a coarse mesh plus r²SCAN's change to a fine one, and they aren't shifted to the measured gap. As a check of the size, r²SCAN's lowest structures were relaxed again in the large cell. There is no spin–orbit coupling, dispersion term or vibrational energy. Each run's spin is collinear and fixed. Open shells with no net spin were tried only on dangling bonds in a covalent crystal, or where some moments had turned over by themselves. Holes on separate anions were mostly tried only with parallel spins, so their net spin is undecided.", "known_error": "Against 60 measured levels of pairs, most of them in Si and none a deep one in an oxide, this method's HSE06 missed by 0.09 eV on average and by at most 0.42, so close levels or spins may be in the wrong order, and 14 of the 60 came out metastable or at or beyond a band's edge. Against 18 measured binding energies HSE06 missed by 0.21 eV on average and by at most 0.74, nearly always binding too strongly. Other functionals' values weren't checked against measurements. Levels in wide-gap oxides and nitrides are probably less sure, since they move with the share of exact exchange. The large cell moved about 95% of r²SCAN's levels and bindings by 0.09 eV or less, though it tends to move a layered host's further. Searching 61 defects again, with three times the random moves, found a lower state in HSE06 for 5 of them, by 0.2 to 0.5 eV, and at 7 of 183 stable charges.", "definitions": "The two parts are nearest neighbours of their kinds of site, and an interstitial lies beside its partner or on an atom beside it. A binding energy is the separate parts' energy less the pair's, so it's positive where they attract. At a fixed charge the parts share it in the cheapest way that their counted states allow, which may leave a hole (h⁺) or an electron (e⁻) to the crystal. At a given Fermi level each has its own stable charge, and electrons come and go at that level. A neutral defect is the lowest of its neutral state and its charged ones with their carriers given to the crystal, at the band's edge or self-trapped. Each charge has the lowest sites, shape and spin that were found for it, so a level may join states on unlike sites. Levels are thermodynamic. Stable charges, structures and unlabelled values are HSE06's. A level at or just beyond an edge is of a localised state, and may lie inside the real gap, above all where HSE06's is too narrow. Another functional's values are for the same charges, from its own valence band, and may lie outside its own gap. They're left out where no such state was obtained in it, or its lowest isn't counted. A state isn't counted if a carrier has over 30% of its weight spread on the far half of the atoms, so shallow, hydrogen-like levels are missing, and such a donor or acceptor shows as charged across the gap. Nor is one in which the host breaks down at an extreme charge, by joining its anions with more holes than the parts bring or by further atoms leaving their sites, though most that have a milder charge's shape do count, as do most pairs with v_O at +2. Such states weren't searched in full. A state's energy is its cell's less the perfect cell's, with its electrons exchanged at the valence band's top and no reservoir for its atoms. Its nearest atoms are in Å from its middle. An atom's moment is the spin in its share of the cell, which can be a neighbour's dangling bond's. A small v is a vacancy.", "notes_with_values_in_HSE06_unless_they_name_another_method": [], "band_gap_eV": {"HSE06": 6.54, "PBE0": 7.28, "r2SCAN": 5.68}, "binding_energies": {"at_fixed_charge": [{"reaction": "Li_Mg(-1) + v_O(+2) → Li_Mg–v_O(+1)", "binding_eV": {"HSE06": 1.39, "PBE0": 1.4, "r2SCAN": 1.41, "r2SCAN_in_the_large_cell": 1.36}}, {"reaction": "Li_Mg(-1) + v_O(+1) → Li_Mg–v_O(0)", "binding_eV": {"HSE06": 0.72, "PBE0": 0.72, "r2SCAN": 0.73, "r2SCAN_in_the_large_cell": 0.71}}, {"reaction": "Li_Mg(-1) + v_O(0) → Li_Mg–v_O(-1)", "binding_eV": {"HSE06": 0.04, "PBE0": 0.04, "r2SCAN": 0.04, "r2SCAN_in_the_large_cell": 0.05}}], "by_fermi_level_in_HSE06": [{"fermi_level": "the valence band's top", "reaction": "Li_Mg(+1) + v_O(+2) + 2 e⁻ → Li_Mg–v_O(+1)", "binding_eV": {"HSE06": 0.99}}, {"fermi_level": "mid-gap", "reaction": "Li_Mg(-1) + v_O(+1) → Li_Mg–v_O(0)", "binding_eV": {"HSE06": 0.72}}, {"fermi_level": "the conduction band's bottom", "reaction": "Li_Mg(-1) + v_O(0) → Li_Mg–v_O(-1)", "binding_eV": {"HSE06": 0.04}}], "between_neutral_defects_in_HSE06": {"binding_eV": {"HSE06": 4.12}, "with_their_carriers_in_the_crystal": []}, "further_apart_in_r2SCAN": {"charge": 1, "about": "Some pairings beyond nearest neighbours, on the nearest pair's kinds of site, each relaxed once at its spin, with no search. A negative energy means that it's bound more strongly.", "pairings": [{"sites_apart_Å": 3.64, "energy_above_the_nearest_pair_eV": {"r2SCAN": 0.68}}, {"sites_apart_Å": 4.7, "energy_above_the_nearest_pair_eV": {"r2SCAN": 0.62}}]}}, "stable_charges_in_HSE06": [1, 0, -1], "charge_transition_levels": [{"transition": "(+1/0)", "above_valence_band_eV": {"HSE06": 3.24, "PBE0": 3.61, "r2SCAN": 2.43, "r2SCAN_in_the_large_cell": 2.44}, "below_conduction_band_in_HSE06_eV": 3.3}, {"transition": "(0/-1)", "above_valence_band_eV": {"HSE06": 4.45, "PBE0": 4.83, "r2SCAN": 3.77, "r2SCAN_in_the_large_cell": 3.76}, "below_conduction_band_in_HSE06_eV": 2.09}], "parts_alone": {"Li_Mg": {"stable_charges_in_HSE06": [1, 0, -1], "charge_transition_levels": [{"transition": "(+1/0)", "above_valence_band_eV": {"HSE06": 0.03, "PBE0": 0.39}, "below_conduction_band_in_HSE06_eV": 6.51}, {"transition": "(0/-1)", "above_valence_band_eV": {"HSE06": 0.38, "PBE0": 0.74}, "below_conduction_band_in_HSE06_eV": 6.16}]}, "v_O": {"stable_charges_in_HSE06": [2, 1, 0], "charge_transition_levels": [{"transition": "(+2/+1)", "above_valence_band_eV": {"HSE06": 2.56, "PBE0": 2.93, "r2SCAN": 1.76, "r2SCAN_in_the_large_cell": 1.79}, "below_conduction_band_in_HSE06_eV": 3.98}, {"transition": "(+1/0)", "above_valence_band_eV": {"HSE06": 3.78, "PBE0": 4.15, "r2SCAN": 3.08, "r2SCAN_in_the_large_cell": 3.1}, "below_conduction_band_in_HSE06_eV": 2.76}]}}, "states": [{"method": "HSE06", "charge": 2, "stable_for_fermi_levels_eV": null, "net_spin_μB": 1, "structure": "One Li lies 0.34 Å from a 6-fold site of Mg, with 5 O at 1.89 to 2.32 Å. A 6-fold site of O is empty, 2.38 Å from the Li. Its largest moments, in μB, are 0.63 on O and 0.10 on O.", "energy_eV": {"HSE06": 2288.375}, "of_which_Kumagai_Oba_correction_eV": 0.441}, {"method": "HSE06", "charge": 1, "stable_for_fermi_levels_eV": [0.0, 3.24], "net_spin_μB": 0, "structure": "One Li lies on a 6-fold site of Mg, with 5 O at 1.91 to 2.15 Å. A 6-fold site of O is empty, 2.35 Å from the Li.", "energy_eV": {"HSE06": 2287.991}, "of_which_Kumagai_Oba_correction_eV": 0.059, "nearest_atoms": ["Li -1.18 0.00 0.00", "O -3.08 0.00 0.00", "O -0.88 0.00 2.12", "O -0.89 -2.13 0.00", "O -0.88 0.00 -2.12", "O -0.89 2.13 0.00", "Mg 1.14 0.00 -2.29", "Mg 3.47 0.00 0.00", "Mg 1.14 0.00 2.29", "Mg 1.14 -2.29 0.00", "Mg 1.14 2.30 0.00", "Mg -3.01 0.00 2.08", "Mg -3.01 -2.08 0.00", "Mg -3.01 0.00 -2.08", "Mg -3.01 2.08 0.00", "O 3.22 0.00 2.05", "O 3.22 0.00 -2.05", "O 3.22 -2.05 0.00", "O 3.22 2.05 0.00", "O 1.18 2.06 -2.05", "O 1.18 -2.05 -2.05", "O 1.18 -2.05 2.05", "O 1.18 2.06 2.05", "Mg -0.93 -2.07 -2.07", "Mg -0.93 -2.07 2.07", "Mg -0.93 2.07 -2.07"]}, {"method": "HSE06", "charge": 0, "stable_for_fermi_levels_eV": [3.24, 4.45], "net_spin_μB": 1, "structure": "One Li lies on a 6-fold site of Mg, with 5 O at 1.98 to 2.16 Å. A 6-fold site of O is empty, 2.28 Å from the Li. Its largest moments, in μB, are 0.15 on Mg, 0.13 on Mg, 0.13 on Mg, 0.13 on Mg and 0.13 on Mg.", "energy_eV": {"HSE06": 2291.228}, "of_which_Kumagai_Oba_correction_eV": 0, "nearest_atoms": ["Li -1.14 0.00 0.00", "O -3.12 0.00 0.00", "O -0.95 0.00 2.14", "O -0.95 -2.14 0.00", "O -0.95 0.00 -2.14", "O -0.95 2.15 0.00", "Mg 3.33 0.00 0.00", "Mg 1.11 0.00 -2.19", "Mg 1.11 -2.19 0.00", "Mg 1.11 0.00 2.19", "Mg 1.11 2.19 0.00", "Mg -3.04 -2.08 0.00", "Mg -3.04 0.00 2.08", "Mg -3.04 0.00 -2.08", "Mg -3.04 2.08 0.00", "Mg -0.97 -2.07 2.07", "Mg -0.96 2.07 2.07", "Mg -0.97 -2.07 -2.07", "Mg -0.97 2.07 -2.07"]}, {"method": "HSE06", "charge": -1, "stable_for_fermi_levels_eV": [4.45, 6.54], "net_spin_μB": 0, "structure": "One Li lies on a 6-fold site of Mg, with 5 O at 2.07 to 2.17 Å. A 6-fold site of O is empty, 2.19 Å from the Li.", "energy_eV": {"HSE06": 2295.683}, "of_which_Kumagai_Oba_correction_eV": 0.3, "nearest_atoms": ["Li -1.09 0.00 0.00", "O -3.16 0.00 0.00", "Mg 1.06 -2.08 0.00", "Mg 1.06 0.00 -2.09", "Mg 1.06 2.09 0.00", "Mg 1.06 0.00 2.09", "Mg 3.19 0.00 0.00", "O -1.02 -2.16 0.00", "O -1.01 0.00 2.16", "O -1.01 0.00 -2.16", "O -1.01 2.16 0.00", "Mg -3.08 -2.07 0.00", "Mg -3.08 0.00 2.07", "Mg -3.08 0.00 -2.08", "Mg -3.08 2.08 0.00", "Mg -1.01 -2.07 2.07", "Mg -1.01 2.07 2.06", "Mg -1.01 -2.07 -2.07", "Mg -1.01 2.07 -2.07"]}], "search": {"charges_tried": [-3, -2, -1, 0, 1, 2], "r2SCAN_relaxations_in_the_small_cell": 174, "r2SCAN_relaxations_in_the_main_cell": 8, "HSE06_relaxations": 7}, "host_crystal": {"lattice": "relaxed in r²SCAN", "primitive_cell_Å": ["2.1022 -2.1022 0.0000", "-2.1022 0.0000 -2.1022", "2.1022 2.1022 0.0000"], "atoms_Å": ["Mg 0.0000 0.0000 0.0000", "O 2.1022 0.0000 0.0000"], "static_permittivity_in_r2SCAN_xx_yy_zz": [9.8, 9.8, 9.8], "supercells": {"small": {"atoms": 78, "nearest_image_Å": 9.9}, "main": {"atoms": 160, "nearest_image_Å": 12.6, "matrix": [[1, 4, 5], [-1, -2, 3], [3, -2, -1]], "k_point": [0.23, -0.23, -0.25]}, "large": {"atoms": 350, "nearest_image_Å": 16}}}, "run_times": ["search of many r²SCAN relaxations, four at a time, in the small cell, 10 runs (77 to 78 atoms): 265 to 758 s each on 16 vCPUs (AMD EPYC).", "r²SCAN relaxation, in the main cell, 11 runs: 40 to 108 s each on 8 vCPUs (AMD EPYC).", "HSE06 band edges, in the primitive cell (2 atoms): 10 s on 32 vCPUs (AMD EPYC).", "r²SCAN band edges, in the primitive cell, 2 runs (2 atoms): 6 to 21 s each on 32 vCPUs (AMD EPYC).", "HSE06 relaxation, in the main cell, 8 runs: 5 to 23 s each on one H100.", "r²SCAN relaxation, in the large cell, 4 runs: 5 to 7 s each on one H100.", "PBE0 relaxation, in the main cell, 4 runs: 5 to 7 s each on one H100.", "PBE0 band edges, in the primitive cell (2 atoms): 7 s on 32 vCPUs (AMD EPYC)."]}